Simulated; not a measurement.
{"formula": "Ca3TeO6", "space_group": "P2_1/c", "property": "point defect", "of": {"defect": "Sb on Te's site"}, "method": {"name": "r²SCAN supercell at one k-point, searched from several starting structures in PBEsol, relaxed in VASP, given its energies by single points in our DFT code, corrected for its size, and set against HSE06's band edges", "program": "VASP 6.6.1 for the supercells' structures, with our DFT code for their energies, our DFT code for the band edges and the permittivity, and pydefect 0.10.1 for the correction", "known_error": "Twenty-four acceptors' levels were 0.26 eV from measured ones on average, and mostly too deep, and localised holes were up to 0.8 eV too deep; formation energies were 0.5 eV off for Schottky and Frenkel pairs, nearly all in halides, and a like calculation of neutral oxygen vacancies was 0.8 eV off. All those tests but the oxygen vacancies' had VASP's energies for the supercells, and not our DFT code's. The cells weren't relaxed again in our DFT code, which would usually change the energies only slightly. A capture's relaxation and emission peak are more sensitive to that."}, "notes": ["Charges from +1 to −1 were calculated, in a supercell of 80 atoms whose images lie 11.1 Å apart. There, at one mean-value k-point, away from Γ, VASP relaxed eleven defect structures with PBEsol, and then, with r²SCAN, the best at each charge that the defect held. A relaxation stops, often at its first step in the second functional, once it is predicted to gain under 4 meV more in the first or 8 meV in the second, and that gain is counted. One that runs out of steps may have up to 50 meV left. The size correction (after Kumagai and Oba) uses a static permittivity of 11.5 to 17.8 by axis.", "The remaining notes are on the crystal's structure and ground state.", "The gap in r²SCAN is typically 20 to 30% too narrow, by our tests."], "caution": "Some of these results are doubtful; see the notes after them.", "structure": {"cell": {"a": 5.566, "b": 5.812, "c": 9.742, "beta": 124.55}, "sites": [["Ca", "2a", 0, 0, 0], ["Ca", "4e", 0.2288, 0.0549, 0.745], ["Te", "2d", 0.5, 0, 0.5], ["O", "4e", 0.1689, 0.1784, 0.4505], ["O", "4e", 0.26, 0.7258, 0.43], ["O", "4e", 0.3885, 0.0542, 0.2752]], "relaxed_in": "r²SCAN", "starting_structure": "a calculated one from the Materials Project"}, "values": {"host_band_gap_eV": 5.45, "stable_charges": [1, 0, -1], "further_charges_may_be_stable": true, "transition_levels": [{"charges": "+1/0", "above_valence_band_eV": null, "below_conduction_band_eV": null}, {"charges": "0/-1", "above_valence_band_eV": 1.38, "below_conduction_band_eV": 4.08, "kind": "hole localised at the defect"}], "formation_energy_with_fermi_level_at_valence_band_top_eV": {"+1": null, "0": 0.88, "-1": 2.25}, "formation_energy_with_fermi_level_in_mid_gap_eV": -0.47, "growth_for_these_energies": {"favours_the_defect": "most", "chemical_potentials_from_elements_at_0_K_eV": {"Sb": -3.79, "Te": -3.56}, "in_equilibrium_with": ["O₂ gas at 1000 K and 1 bar", "solid CaO from the Materials Project", "solid Ca₂Sb₂O₇ from the Materials Project"]}, "unpaired_electrons": {"+1": null, "0": 1, "-1": 0}, "capture_of_a_carrier": {"charge_before": 0, "captures": "electron", "zero_phonon_line_eV": 4.08, "relaxation_energy_eV": 1.2, "mean_phonon_energy_meV": 54, "huang_rhys_factor": 22.4, "classical_barrier_to_nonradiative_capture_eV": 1.73, "emission_peak_if_radiative_eV": 2.88, "emission_width_at_300_K_eV": 0.68}}, "ground_state": {"method": "r²SCAN", "program": "our DFT code", "energy_above_hull_meV_per_atom": 0, "magnetic_order": "none"}, "notes_on_the_results": {"notes": ["Aligned by the mean electrostatic potential, HSE06's valence-band top lies 0.82 eV below r²SCAN's, and its conduction-band bottom 0.32 eV above r²SCAN's, whose gap is 4.31 eV with the supercell's settings. These values leave out spin–orbit coupling, which hardly changes the ground state's gap. Unless it is said below, a deep level stays put while those edges move, so its depth changes by that edge's shift.", "The formation energies and levels are from single points in our DFT code with r²SCAN, at the same k-point, on the structures that VASP relaxed: the perfect cell's and the defect's at charges of +1, 0 and −1, and also as the trapped hole distorts it. The elements' energies are our DFT code's too, as the chemical potentials are. The structures, the spins, the orbitals that decide which states count and the relaxation that follows a capture are VASP's. So are r²SCAN's own gap and band edges above, and the energy by which the perfect crystal traps a carrier, which therefore compares only roughly with the energies here.", "The level (+1/0) isn't settled, since if the localised hole comes out too deep, it comes out too near the valence band. At the level (0/−1) the hole is localised on a pair of O that were 2.84 Å apart. Its energy is taken from the orbital that it empties, in the distorted cell with that orbital filled, since r²SCAN would spread it out, and moves with the valence-band top from r²SCAN to HSE06.", "At a charge of −1, it has 6 O at 1.98 Å, where Te had 6 O at 1.93 Å. At a charge of +1, it has 6 O at 1.91 to 2.12 Å, where Te had 6 O at 1.93 Å, and one O atom has moved 0.8 Å off its site, and two O have formed a bond of 1.54 Å. At a charge of 0 the defect has the localised hole. It is shared by two O, which close from 2.84 to 2.55 Å and hold 46% and 41% of its orbital.", "At a charge of 0 the defect can capture an electron from the conduction-band bottom, which frees 4.08 eV. The atoms then move, by 2.3 amu^½ Å in mass-weighted distance, and give 1.20 eV to phonons, so the emission peaks at 2.88 eV. Of that relaxation, 0.41 eV is the correction for the cell's size, mostly for the ions' polarisation beyond it. The motion and its forces are only those within the cell. By the forces that set off that motion, the phonons' mean energy is 54 meV, and so the Huang–Rhys factor is 22. That makes the band 0.60 eV wide at half its height in the cold, and 0.68 eV at 300 K. The two states' parabolas cross 1.7 eV up, which is the classical barrier to capture without light. Any error in HSE06's gap passes into these energies. Stiff modes rule the phonons' mean energy, so the Huang–Rhys factor is a lower bound. The electron is taken from its band's edge, though by this method it first traps itself in this crystal, by 1.00 eV, which would lower the zero-phonon line by as much. In our tests in GaN, this method's emission peaks were 0.15 to 0.9 eV too low.", "By this method a hole also traps itself in the perfect crystal, by 0.73 eV, so no more than the rest of its depth binds it to the defect.", "O₂ is taken as no richer than at 1000 K and 1 bar, and all else is at 0 K. With the Fermi level less than 3.20 eV below the conduction-band bottom its energy is below zero, so it would form until it had pushed the Fermi level back.", "No charge more negative than −1 was calculated, so any level at which this Sb takes electrons into its own s shell is missing. This Sb has no valence electron left to give once the defect's charge is −1, so at +1 the further holes are on the host's atoms. Only the nearest neighbours are listed, so longer bonds may be left out. HSE06 often makes so wide a gap too narrow, by a few tenths of an eV or, in the widest, by over 2 eV, so levels may lie further from one edge or both than is given, and one just inside the true gap may be missed. The edges' error also passes into the formation energies of charged states, and of those with a shallow or localised carrier.", "Another form of this crystal is 2 meV per atom lower, so this one may be unstable to a distortion that this supercell can't hold.", "With two or more holes, this defect may have a lower structure than the search found, since two O atoms can then bond, and not every pair was tried. So the values that this is likeliest to change aren't given, and the others are for the structures that were found."]}, "run_times": {"this_property": ["Our DFT code, r²SCAN single point, 6 runs: from 16 s (20 atoms, 36 k-points) to 84 s (80 atoms, 1 k-point, spin-polarised) on 4 vCPUs, summing to 4.4 min.", "Our DFT code, HSE06 single point with band energies (20 atoms, 24 k-points, bands at 5 k-points): 96 s on 16 vCPUs (AMD EPYC).", "Our DFT code, r²SCAN single point with band energies, 2 runs (20 atoms, 72 k-points): 18 s (bands at 4 k-points) and 36 s (bands at 14 k-points) on 4 vCPUs.", "Our DFT code, r²SCAN DFPT Γ-point phonons, permittivity and Born charges with their ground state (20 atoms, 36 k-points, further k-points of its own for the field's response): 42 s on 16 vCPUs (AMD EPYC).", "pydefect, finite-size charge corrections, 18 runs: 2 to 3 s each on 4 vCPUs (AMD EPYC), summing to 50 s.", "Its runs, timed or not, include those on the perfect crystal, and any on an element, but not those behind its hull of competing phases."]}}